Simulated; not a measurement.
{"formula": "Au3Zn5", "space_group": "Cmmm", "property": "orbital make-up of the electronic states", "method": {"name": "r²SCAN, with Löwdin's projections of the states", "program": "our DFT code", "known_error": "In our tests on 61 crystals, our DFT code and VASP agreed within 0.05 eV on a centre and 1 point on a share nine times in ten, but another choice of orbitals often changes a share by 10 to 60% of itself, and typically moves a centre by 0.1 eV, or by 0.3 for an early metal's d and 0.7 for a metal's p."}, "notes": ["Our DFT code projects the states on free atoms' orbitals, made orthogonal by Löwdin's method, and our own script averages over energy, so counts and shares are approximate.", "A shell's centre is the mean energy of the middle 80% of its filled states, over all its element's atoms, and its marks are the means around their 10% and 90% points. Its count includes its share of the bonds, so a formally empty shell has one too.", "In our tests against measurement (in arXiv:1505.05245 and arXiv:2007.11150), r²SCAN put the d states of Zn and Cd 1.6 to 3.2 eV too high.", "Energies are from the Fermi level, and states are counted down to −12 eV, or −17 for Zn 3d. A shell may have gaps between its marks, so its centre is a mean and needn't be a level. Weight in a distant band can pull a mark far out, and the centre too.", "Densities of states are of both spins, and are converged to about 5%, except beside narrow peaks and in dips. Those at the Fermi level are averaged over about 0.1 eV, so beside a steep edge they take in its tail.", "These states are calculated without spin–orbit coupling, which would split Au 5d."], "caution": "Some of these results are doubtful; see the notes after them.", "values": {"filled_shells": {"Au 5d": {"electrons_per_atom": 9.8, "centre_eV": -5.33, "lower_mark_eV": -7.4, "upper_mark_eV": -4.0}, "Zn 3d": {"electrons_per_atom": 10.0, "centre_eV": -7.99, "lower_mark_eV": -8.5, "upper_mark_eV": -7.1}}, "states_at_the_fermi_level_per_eV_per_atom": 0.23, "mean_states_per_eV_per_atom_in_ranges_from_the_fermi_level": {"−1.5 to 0 eV": 0.25, "−0.3 to 0 eV": 0.25, "0 to 0.3 eV": 0.24, "0 to 1.5 eV": 0.26}, "shares_at_the_fermi_level_percent": {"Au 5d": 8, "Zn 3d": 2, "the rest": 90}, "states_at_the_fermi_level_per_eV_per_atom_of_its_element": {"Au 5d": 0.051, "Zn 3d": 0.006}}, "structure": {"cell": {"a": 7.338, "b": 8.195, "c": 4.077}, "sites": [["Au", "2a", 0, 0, 0], ["Au", "4j", 0, 0.2725, 0.5], ["Zn", "2b", 0.5, 0, 0], ["Zn", "4e", 0.25, 0.25, 0], ["Zn", "4h", 0.2359, 0, 0.5]], "relaxed_in": "r²SCAN", "starting_structure": "a calculated one from the Alexandria database"}, "ground_state": {"method": "r²SCAN", "program": "our DFT code", "energy_above_hull_meV_per_atom": 35, "magnetic_order": "none"}, "notes_on_the_results": {"notes": ["Within 1.5 eV of the Fermi level the density of states, per eV and atom and averaged over about 0.1 eV, is highest (0.30) at +1.25 eV. Within 1.5 eV of the Fermi level it is lowest (0.23) at +0.45 eV.", "The rest of the states lies in shells that aren't named, such as most elements' outer s, or in no orbital, as between the atoms. At the Fermi level it is so large that the named shells are a poor description. Most metals' empty p shells aren't projected on, so their neighbours' counts and shares take in part of that weight.", "The remaining notes are on the crystal's structure and ground state.", "Another structure of this formula, one built by analogy with a form of Au₃Cd₅, in space group I4/mcm, lies 11 meV per atom below the crystal."]}, "run_times": {"this_property": ["Our DFT code, r²SCAN single point with density of states (8 atoms, 441 k-points, 2,304-point k-mesh for the density of states): 31 s on 16 vCPUs (Intel Xeon)."]}}